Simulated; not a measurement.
{"material": "amorphous SiO₂/largely crystalline HfO₂ with an oxide layer of 75% Nb and 25% Ge", "family": "dipole layers between amorphous silica and largely crystalline hafnia", "design": {"dopant": "Ge", "codopant": "Nb", "share": 75}, "added_cations_1e14_per_cm2": {"Ge": 1.81, "Nb": 5.44}, "method": "Learned potentials made this structure. NEP89 quenched the two films, and PET-MAD relaxed them, and then, with every mass set to 25 u, melted the middle of the stack at 5000 K, held it at 3200 K for 4.5 ps, cooled it to 1400 K in 9 ps and then to 100 K, and relaxed it. r²SCAN at 500 eV (PAW, Γ point, dipole correction) then relaxed it for up to 12 steps, towards 0.12 eV/Å. Atoms tagged 0 stayed where the potentials put them, and those tagged 2 moved as one body. The undoped stacks' and crystalline oxides' values were calculated beforehand in the DFT code, with the same PAW files. A threshold shift is the vacuum step of a blank, which is the same stack with a layer of HfO₂, less this stack's.", "check_against_measurements": "This method missed its check: for six elements, differences between mean shifts were 0.32 V off, where 0.25 was allowed and predicting no change gives 0.44. That supports a large change's direction, and not its size. The other quantities are unchecked. No measured shift was compared for Ge. No measured shift was compared for Nb.", "limits": "There is no silicon channel, gate metal or fixed charge, and the layer was put at the interface by hand. The potentials have no explicit long-range electrostatics. PET-MAD's energies favour large dipoles more than r²SCAN's do, so it probably exaggerates differences between layers. The slab's free faces can set its gap. The melt's height is fixed by an assumed volume for each oxide, which the added thickness mostly repeats.", "note": "This is one small glass. Its step scatters from glass to glass by 0.6 to 1.2 V, depending on the layer, so only the mean of many is a prediction. A state's shares are as the DFT code divides it among the atoms, and another division would give other shares.", "zero_of_the_shifts": "The blank only adds HfO₂ to HfO₂, which should shift nothing, yet its vacuum step lies 0.26 ± 0.05 V from that of the stack with no layer, for an unknown cause. So the zero of these shifts is unsure by about that much, and those from the blank were mostly more negative than the measured ones. This layer's mean shift is negative from the blank and positive from the stack with no layer, so the calculation doesn't show which way it moves a threshold.", "threshold_shift_of_all_cells_V": {"mean": -0.16, "standard_error": 0.061, "cells": 126, "mean_from_the_stack_with_no_layer": 0.1}, "r2SCAN": {"vacuum_step_hafnia_less_silica_eV": -1.756, "slab_gap_eV": 3.35, "highest_filled_state_shares": {"O": 0.94, "Si": 0.0, "Hf": 0.06, "Nb": 0.0, "Ge": 0.0}, "lowest_empty_state_shares": {"O": 0.32, "Si": 0.0, "Hf": 0.05, "Nb": 0.63, "Ge": 0.0}, "threshold_shift_V": 0.211, "largest_force_left_eV_per_angstrom": 1.392, "dopants": {"Ge": {"effective_coordination_number": 3.99, "oxygen_bond_angstrom": 1.751, "share_of_its_oxygens_on_Si": 0.71, "share_of_its_oxygens_on_Hf": 0.14}, "Nb": {"effective_coordination_number": 5.04, "oxygen_bond_angstrom": 1.96, "share_of_its_oxygens_on_Si": 0.13, "share_of_its_oxygens_on_Hf": 0.87}}, "Si_O_Si_bridges": 42, "oxygens_on_one_Si": 12, "O_O_bonds": 0}, "structure_from_the_learned_potentials": {"cell_angstrom": [10.5, 10.5, 30.0], "elements": "O Si Si Si O O O Si O O O O O O O Si O O Si Si O O Si O O Si O O Si O Si O Si O Si O O O Si O O O O O Si Si O O O Si O O O O Si O O Si O O O O O Si O Si O Si Si Si O O O O O Hf O Hf O O Hf Hf Hf Hf Hf O O O Hf O O O O Hf O Hf O O O O O O O O O O O O O Hf O Hf Hf O Hf Hf O O O O Hf Hf O O O Hf O O Hf O Hf Hf Hf O O O Hf O O O O Hf O O O Nb Nb O O O O O Ge O O O O Nb O O O Ge O Nb O O O Nb Nb O O", "tags": "111010100110101011000100100011101000011111101111011010101000010100111010111121111111212121222221221212221222122122211111211122211122221122122121111111111111111111111111111", "positions_angstrom": [[10.195, 7.675, 15.063], [6.838, 8.418, 10.574], [3.098, 6.958, 10.687], [6.634, 8.382, 7.672], [3.65, 0.317, 11.341], [3.826, 2.789, 8.987], [8.355, 8.013, 10.946], [9.465, 2.589, 8.44], [0.504, 2.255, 7.976], [8.716, 6.677, 13.176], [1.926, 7.433, 9.675], [0.215, 10.23, 7.933], [6.093, 9.486, 11.53], [9.564, 5.928, 6.252], [9.664, 1.054, 12.411], [0.152, 10.073, 6.298], [1.491, 4.852, 9.361], [7.589, 2.568, 12.376], [8.408, 1.641, 6.003], [4.251, 2.934, 7.447], [5.741, 6.997, 7.674], [4.497, 9.756, 13.536], [5.97, 5.375, 7.595], [7.142, 5.053, 6.531], [8.008, 5.353, 11.025], [5.689, 0.572, 6.265], [8.088, 7.968, 7.129], [10.138, 7.206, 8.563], [9.059, 2.394, 11.692], [2.334, 6.272, 11.935], [6.483, 5.431, 10.513], [8.391, 1.663, 7.638], [3.02, 4.221, 9.768], [6.766, 9.087, 9.114], [2.854, 0.858, 6.311], [1.548, 0.157, 5.639], [4.211, 0.313, 5.595], [1.265, 1.097, 10.139], [0.688, 6.377, 9.564], [10.052, 3.579, 12.204], [5.596, 4.631, 11.559], [7.623, 8.271, 15.227], [3.824, 5.69, 9.862], [4.683, 4.481, 7.148], [8.831, 7.937, 14.214], [4.52, 9.567, 11.948], [6.061, 6.994, 10.534], [9.127, 2.36, 10.054], [3.076, 2.492, 6.386], [6.528, 2.647, 13.612], [1.359, 4.77, 13.955], [6.43, 4.784, 9.031], [10.37, 6.31, 10.963], [9.149, 4.119, 8.043], [8.9, 6.593, 11.557], [2.651, 0.53, 7.921], [3.879, 8.216, 11.291], [9.586, 7.378, 7.029], [9.504, 0.503, 5.604], [8.792, 3.213, 5.604], [6.974, 1.133, 5.414], [3.136, 3.658, 11.302], [6.045, 9.573, 6.759], [4.362, 3.983, 12.343], [5.433, 1.809, 7.302], [8.686, 4.574, 6.549], [1.083, 9.829, 12.245], [10.272, 10.258, 13.161], [2.479, 5.83, 13.471], [1.196, 0.878, 8.555], [9.062, 9.207, 13.228], [10.424, 8.464, 6.132], [8.499, 2.498, 20.887], [1.534, 2.547, 17.24], [10.383, 10.295, 18.985], [6.775, 3.684, 20.408], [10.271, 1.136, 22.77], [3.171, 3.965, 20.437], [6.874, 7.34, 19.01], [8.521, 5.034, 20.348], [3.586, 8.692, 17.291], [10.297, 3.859, 20.459], [6.91, 8.881, 20.426], [6.808, 8.321, 17.037], [6.771, 4.914, 24.159], [1.429, 4.921, 20.402], [5.022, 8.866, 24.523], [1.662, 10.3, 20.748], [5.022, 7.498, 23.053], [7.267, 9.821, 18.503], [3.266, 3.664, 22.573], [6.77, 6.382, 22.764], [10.274, 3.664, 22.576], [10.27, 4.913, 24.162], [3.268, 1.135, 22.768], [4.706, 0.436, 15.102], [5.018, 3.617, 24.524], [1.523, 8.863, 24.525], [5.076, 5.02, 20.768], [10.27, 6.383, 22.769], [5.091, 7.187, 17.225], [1.522, 3.616, 24.536], [1.52, 0.806, 24.586], [8.52, 0.81, 24.584], [10.215, 2.306, 19.085], [8.517, 6.061, 24.583], [6.778, 3.662, 22.576], [5.022, 0.808, 24.578], [5.043, 2.468, 20.855], [5.021, 2.248, 23.052], [6.778, 8.912, 22.57], [1.483, 1.112, 19.297], [1.52, 7.498, 23.05], [1.519, 6.06, 24.583], [8.521, 7.5, 23.051], [10.292, 8.818, 20.431], [7.696, 6.19, 16.807], [1.492, 7.806, 20.926], [1.51, 2.454, 20.891], [5.1, 7.632, 20.898], [10.27, 10.16, 24.156], [3.213, 8.996, 20.513], [6.416, 1.384, 14.607], [6.844, 1.998, 19.083], [3.272, 6.384, 22.768], [6.773, 10.163, 24.155], [10.273, 8.912, 22.569], [5.126, 10.106, 20.416], [4.986, 1.169, 19.221], [8.505, 10.258, 20.646], [1.52, 2.251, 23.06], [8.522, 2.252, 23.057], [3.27, 10.159, 24.155], [8.526, 3.618, 24.534], [5.345, 9.58, 16.496], [6.489, 4.833, 18.639], [3.269, 4.912, 24.16], [6.774, 1.134, 22.765], [3.374, 2.053, 15.196], [5.022, 6.06, 24.586], [8.524, 8.866, 24.526], [9.97, 2.835, 16.91], [3.27, 8.911, 22.568], [9.81, 4.65, 18.083], [2.403, 7.195, 14.353], [8.602, 6.002, 18.634], [1.379, 8.576, 15.236], [9.703, 7.42, 18.824], [3.889, 5.008, 13.522], [3.293, 2.378, 19.033], [2.929, 9.771, 15.659], [1.784, 1.975, 12.924], [1.994, 0.736, 11.678], [4.758, 1.48, 17.173], [8.555, 7.78, 21.014], [3.191, 10.245, 18.655], [3.487, 7.645, 19.056], [6.647, 4.58, 16.338], [5.005, 2.658, 12.986], [3.651, 5.062, 18.752], [10.298, 2.83, 14.973], [0.657, 3.224, 13.512], [7.885, 3.41, 16.774], [8.591, 0.95, 19.131], [1.667, 8.058, 16.968], [6.716, 4.061, 14.491], [0.431, 10.215, 14.661], [4.974, 6.28, 19.268], [3.452, 2.809, 16.832], [4.749, 4.183, 16.509], [8.97, 1.151, 17.285]]}, "structure_after_r2SCAN": {"cell_angstrom": [10.5, 10.5, 30.0], "elements": "O Si Si Si O O O Si O O O O O O O Si O O Si Si O O Si O O Si O O Si O Si O Si O Si O O O Si O O O O O Si Si O O O Si O O O O Si O O Si O O O O O Si O Si O Si Si Si O O O O O Hf O Hf O O Hf Hf Hf Hf Hf O O O Hf O O O O Hf O Hf O O O O O O O O O O O O O Hf O Hf Hf O Hf Hf O O O O Hf Hf O O O Hf O O Hf O Hf Hf Hf O O O Hf O O O O Hf O O O Nb Nb O O O O O Ge O O O O Nb O O O Ge O Nb O O O Nb Nb O O", "tags": "111010100110101011000100100011101000011111101111011010101000010100111010111121111111212121222221221212221222122122211111211122211122221122122121111111111111111111111111111", "positions_angstrom": [[10.717, 7.196, 14.508], [6.965, 8.361, 10.545], [3.213, 6.95, 10.645], [6.634, 8.382, 7.672], [3.832, 0.304, 11.301], [3.826, 2.789, 8.987], [8.498, 7.911, 10.813], [9.465, 2.589, 8.44], [0.504, 2.255, 7.976], [8.757, 6.42, 12.97], [1.959, 7.352, 9.702], [0.215, 10.23, 7.933], [6.252, 9.424, 11.531], [9.564, 5.928, 6.252], [9.845, 0.857, 12.411], [0.152, 10.073, 6.298], [1.561, 4.798, 9.3], [7.652, 2.178, 12.134], [8.408, 1.641, 6.003], [4.251, 2.934, 7.447], [5.741, 6.997, 7.674], [4.41, 9.176, 13.265], [5.97, 5.375, 7.595], [7.142, 5.053, 6.531], [8.151, 5.211, 10.812], [5.689, 0.572, 6.265], [8.088, 7.968, 7.129], [10.138, 7.206, 8.563], [9.196, 2.177, 11.664], [2.76, 6.54, 12.171], [6.578, 5.358, 10.511], [8.391, 1.663, 7.638], [3.075, 4.192, 9.759], [6.766, 9.087, 9.114], [2.854, 0.858, 6.311], [1.548, 0.157, 5.639], [4.211, 0.313, 5.595], [1.322, 1.005, 10.153], [0.744, 6.315, 9.492], [10.076, 3.398, 12.29], [5.74, 4.522, 11.558], [8.204, 7.682, 15.26], [3.882, 5.648, 9.862], [4.683, 4.481, 7.148], [9.205, 7.568, 14.013], [4.626, 9.44, 11.716], [6.198, 6.924, 10.628], [9.27, 2.263, 10.036], [3.076, 2.492, 6.386], [6.62, 2.153, 13.382], [1.538, 4.744, 13.719], [6.43, 4.784, 9.031], [10.514, 6.176, 10.924], [9.149, 4.119, 8.043], [9.002, 6.449, 11.379], [2.651, 0.53, 7.921], [4.056, 8.308, 10.73], [9.586, 7.378, 7.029], [9.504, 0.503, 5.604], [8.792, 3.213, 5.604], [6.974, 1.133, 5.414], [3.221, 3.657, 11.299], [6.045, 9.573, 6.759], [4.516, 3.815, 12.302], [5.433, 1.809, 7.302], [8.686, 4.574, 6.549], [1.337, 9.721, 12.301], [10.467, 10.062, 13.152], [2.816, 5.737, 13.592], [1.196, 0.878, 8.555], [9.295, 8.959, 13.166], [10.424, 8.464, 6.132], [8.936, 1.107, 20.516], [1.926, 1.443, 17.058], [10.696, 9.198, 18.649], [7.083, 2.427, 20.089], [10.653, -0.33, 22.394], [3.543, 2.544, 20.146], [7.238, 6.282, 18.725], [8.802, 3.731, 20.281], [3.843, 7.439, 16.73], [10.634, 2.673, 20.133], [7.188, 7.698, 20.135], [7.092, 7.2, 16.813], [7.153, 3.449, 23.782], [1.847, 3.575, 20.222], [5.404, 7.401, 24.147], [2.039, 8.901, 20.214], [5.404, 6.033, 22.677], [7.086, 8.793, 18.253], [3.649, 2.198, 22.197], [7.153, 4.916, 22.388], [10.656, 2.198, 22.2], [10.652, 3.447, 23.785], [3.651, -0.331, 22.391], [5.089, -0.442, 14.92], [5.4, 2.151, 24.147], [1.906, 7.397, 24.148], [5.359, 3.609, 20.41], [10.652, 4.917, 22.392], [5.538, 5.815, 16.841], [1.905, 2.15, 24.159], [1.902, -0.66, 24.209], [8.903, -0.656, 24.208], [10.662, 1.146, 18.788], [8.899, 4.595, 24.206], [7.16, 2.196, 22.199], [5.404, -0.658, 24.201], [5.474, 1.031, 20.541], [5.404, 0.782, 22.676], [7.16, 7.446, 22.194], [1.917, -0.101, 18.854], [1.902, 6.032, 22.674], [1.902, 4.594, 24.206], [8.904, 6.034, 22.674], [10.767, 7.618, 20.038], [8.246, 5.276, 16.776], [1.882, 6.444, 20.561], [1.937, 1.049, 20.531], [5.331, 6.178, 20.466], [10.653, 8.694, 23.78], [3.598, 7.605, 20.077], [6.514, 0.756, 14.184], [7.235, 0.882, 18.746], [3.655, 4.918, 22.392], [7.155, 8.697, 23.778], [10.655, 7.446, 22.193], [5.434, 8.756, 20.309], [5.519, -0.29, 18.86], [8.836, 8.864, 20.186], [1.902, 0.785, 22.683], [8.905, 0.786, 22.681], [3.652, 8.694, 23.778], [8.908, 2.152, 24.158], [5.554, 8.264, 16.003], [6.851, 3.785, 18.427], [3.652, 3.446, 23.783], [7.157, -0.332, 22.389], [3.797, 1.201, 15.012], [5.405, 4.594, 24.209], [8.906, 7.4, 24.15], [10.356, 1.993, 16.785], [3.652, 7.446, 22.192], [10.14, 3.58, 18.219], [2.97, 6.79, 14.884], [8.967, 5.131, 18.802], [1.562, 8.39, 15.231], [10.298, 6.356, 18.474], [4.111, 4.753, 13.568], [3.754, 1.033, 18.719], [3.243, 9.241, 15.615], [1.979, 1.916, 12.845], [2.164, 0.651, 11.642], [5.209, 0.339, 16.884], [8.937, 6.249, 20.49], [3.81, 8.899, 18.292], [3.777, 6.349, 18.478], [7.096, 3.75, 16.221], [5.113, 2.423, 12.816], [3.888, 3.701, 18.407], [10.777, 2.642, 14.99], [0.872, 3.162, 13.439], [8.325, 2.51, 16.506], [9.044, -0.117, 18.86], [1.631, 7.829, 16.945], [7.026, 3.444, 14.349], [0.547, 10.001, 14.714], [5.209, 4.937, 18.846], [3.915, 1.77, 16.708], [5.294, 3.037, 16.39], [9.271, 0.218, 17.05]]}, "run_times": ["melt and quench of 2 cells with the learned potential PET-MAD, 64 runs (171 atoms): 3,231 to 6,951 s each on 4 vCPUs (AMD EPYC).", "r²SCAN relaxation, 127 runs (171 atoms): 97 to 907 s each on 16 vCPUs (AMD EPYC, Intel Xeon).", "HSE06 single point, 4 runs (171 atoms): 388 to 1,281 s each on 16 vCPUs (AMD EPYC, Intel Xeon)."]}